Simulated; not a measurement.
{"formula": "MgNb2Pt9", "space_group": "P4/mmm", "property": "Bader charges", "method": {"name": "r²SCAN, with Bader's analysis of the density", "program": "our DFT code", "known_error": "In our tests on over 100 crystals, our DFT code's and VASP's mean charges of an element differed by 0.01 e in the median, and by about 0.3 e at most, in perchlorates, where our DFT code's match a calculation with all the electrons."}, "notes": ["Sites are numbered by element in the order of the structure's list, and are given only where an element's atoms differ by 0.05 e or more.", "A Bader charge is not an oxidation state: in a salt it's usually smaller, and in an alloy it also counts how the atoms share the space.", "Our own script averages the atoms' charges, and gives any maximum of the density on a bond between two like atoms of a non-metal or metalloid to those atoms.", "Electrons between the atoms, as in an electride, count as an atom's unless the density has a maximum there.", "The values leave out spin–orbit coupling."], "values": {"mean_charges_e": {"Mg": 1.65, "Nb": 1.74, "Pt": -0.57}, "charges_of_unlike_sites_e": {"Pt1": -0.66, "Pt2": -0.53, "Pt3": -0.54, "Pt4": -0.58}, "mean_basin_volumes_Å3": {"Mg": 5.1, "Nb": 11.5, "Pt": 17.6}}, "structure": {"cell": {"a": 3.965, "c": 11.861}, "sites": [["Mg", "1a", 0, 0, 0], ["Nb", "2g", 0, 0, 0.3259], ["Pt", "1c", 0.5, 0.5, 0], ["Pt", "2e", 0, 0.5, 0.5], ["Pt", "2h", 0.5, 0.5, 0.3356], ["Pt", "4i", 0, 0.5, 0.1707]], "relaxed_in": "r²SCAN", "starting_structure": "a calculated one from the Alexandria database"}, "ground_state": {"method": "r²SCAN", "program": "our DFT code", "energy_above_hull_meV_per_atom": 22, "magnetic_order": "none"}, "run_times": {"this_property": ["Our DFT code, r²SCAN single point with Bader charges (12 atoms, 486 k-points): 32 s on 4 vCPUs (AMD EPYC)."]}}